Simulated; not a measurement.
{"formula": "Nb3Sn", "space_group": "Pm-3n", "property": "the elastic constants, and the bulk, shear and Young's moduli", "method": {"name": "small strains, starting from the crystal as relaxed in AM05", "program": "VASP 6.6.1", "run_in": "AM05", "as_run": ["VASP strained the relaxed crystal, in AM05."], "in_general": "The cell is strained slightly along each independent direction, its atoms are relaxed, and the elastic constants are read from the stresses, in the ground state's own method and magnetic order. The moduli are Hill's means for a dense polycrystal at 0 K. They say how a perfect crystal gives at first, and nothing of when it yields or breaks. Our DFT code, VASP or ABINIT gives the forces and stresses, and our own scripts fit the constants to them. Outside our DFT code they also relax the atoms, and they correct VASP's stress for its cutoff."}, "notes": ["VASP strained the relaxed crystal, in AM05."], "structure": {"cell": {"a": 5.251}, "sites": [["Nb", "6c", 0.25, 0, 0.5], ["Sn", "2a", 0, 0, 0]], "relaxed_in": "AM05", "starting_structure": "a measured one from the Crystallography Open Database"}, "values": {"bulk_modulus_in_GPa": 179, "shear_modulus_in_GPa": 39, "Young's_modulus_in_GPa": 108}, "notes_on_the_results": {"notes": ["Elastic constants in GPa (atoms relaxed under strains of about 2%): C₁₁ = 235, C₁₂ = 151, C₄₄ = 36.8.", "A polycrystal, by Hill's mean: bulk modulus 179 GPa, shear modulus 38.7 GPa, Young's modulus 108 GPa, Poisson's ratio 0.40."]}, "run_times": {"this_calculation": ["The learned potential PET-OMat, finite-difference Hessian to precondition DFT's relaxation, 2 runs (8 atoms): 8 to 11 s each on 4 vCPUs (Intel Xeon).", "VASP, AM05 relaxation in a fixed cell for the elastic constants, 2 runs (8 atoms, 13×13×13 k-mesh): 32 min (5 steps) and 48 min (6 steps) on 16 vCPUs (AMD EPYC).", "Together these used 21 vCPU-hours."]}}